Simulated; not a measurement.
{"formula": "KNiAs", "space_group": "C2/m", "property": "band gap", "method": {"name": "HSE06, without phonons or spin–orbit coupling", "program": "dft", "known_error": "In our tests HSE06 closed several narrow gaps, of up to 0.3 eV, and an optical one of 0.75 eV. A zero can also be false where the real crystal has a lower symmetry."}, "values": {"band_gap_eV": 0.0}, "structure": {"cell": {"a": 12.395, "b": 4.061, "c": 6.09, "beta": 106.81}, "sites": [["K", "4i", 0.1022, 0, 0.3062], ["Ni", "4i", 0.2085, 0, 0.888], ["As", "4i", 0.3706, 0, 0.1846]], "relaxed_in": "r²SCAN+rVV10", "starting_structure": "a calculated one from the Alexandria database"}, "ground_state": {"method": "r²SCAN+rVV10", "program": "dft", "energy_above_hull_meV_per_atom": 26, "band_gap_eV": 0.0, "magnetic_order": "none"}, "run_times": {"this_property": ["HSE06 single point with band energies (6 atoms, 135 k-points, bands at 7 k-points): 41 s on 16 vCPUs (Intel Xeon)."]}}